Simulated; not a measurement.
{"fragment": "HCOO", "formula": "CHO2", "covered_by": "acac*, 3 in the cell, or 1.9 a nm²", "abbreviations": {"acac": "acetylacetonate, C5H7O2"}, "face": "Rh(111)", "about": "Part of a network of reactions for the thermal atomic layer deposition of Rh on itself. The slab was cut from the crystal at rev-vdW-DF2's lattice (a = 3.811 Å), and is 6.6 Å thick, with its lowest 50% of atoms held. In rev-vdW-DF2's tests of this slab with Cl, CO and an adatom, a finer k-mesh than the energies' moved an energy of adsorption by up to 0.01 eV (0.6%), a wider cell (where the site was the same) by 0.04 eV (2.1%), and more held layers by 0.06 eV (3.0%), where the percentages are of those energies' mean size. The clean slab has no moment in rev-vdW-DF2, but r²SCAN+rVV10 has a magnetic state that is 3 meV an atom lower, which isn't used.", "method": "Plane-wave PAW DFT in our DFT code. rev-vdW-DF2 made the structures and vibrations, from starts that learned potentials proposed, and r²SCAN+rVV10, optB88-vdW and RPBE are single points on those structures. optB88-vdW is close kin to rev-vdW-DF2, so their agreement shows little. RPBE has no dispersion, so it binds large fragments too weakly, to the slab and to each other. A star marks what is adsorbed. Energies are electronic, with no zero-point energy unless they say so. PET-MAD ran with D3 dispersion. The slab is Rh100, with its lowest 50 atoms held, in a cell of 1.57 nm² by 25 Å, with a dipole correction. Its k-mesh is 2×2 shifted for structures and 3×3 for energies, which are extrapolated from a Gaussian smearing of 0.2 eV. Each energy had a search for lower electronic states. rev-vdW-DF2's also tested for a magnet, and the other methods have spin only where it found one. In a bond or a structure the slab's atoms are marked (s) and the layer's (l), and z is from the slab's highest atom under the layer alone. Atoms count as bonded within 1.22 times the sum of their covalent radii plus 0.1 Å, and hollows of different stacking aren't told apart. Wavenumbers are with the slab held still, so by the reduced mass the stretch of a bond to one of its atoms is too low, by up to about half where that atom is much the lighter. The layer is held still too, so the stretch of a heavy atom's bond to one of its light atoms can be several times too low. The layer's copies are spectators, and whatever the equation names is added to them. Every structure has that same count, which stay whole on the slab but are arranged anew, and its energy is taken against the layer alone, as its own search arranged it, which needn't be the lowest way. What is added can squeeze the spectators into the rest of a small cell, which can cost more than on a wide face at this coverage. Only a metal atom that is added, bare or in a complex, may bond to spectators, and not if one of its ligands is their like. Any other bond to one counts as another species, and so as another step. Whether such a layer would form, or last at a process's temperature, isn't tested here.", "the_layer_alone_in_rev-vdW-DF2": {"copies_by_their_bonds": {"C to 1 Rh (×3); O to 1 Rh; O to 2 Rh": 3}}, "known_errors": ["Against 9 binding energies of H, O and small molecules on Ru, Rh and Ir, derived from measurements, the mean absolute error was 0.33 eV (29% of the mean size) in rev-vdW-DF2, 0.49 (43%) in r²SCAN+rVV10, 0.33 (29%) in optB88-vdW and 0.29 (25%) in RPBE. In rev-vdW-DF2, all of them were too strong. RPBE's error is mostly that of NH₃ and two alkanes, which it binds too weakly or not at all. In rev-vdW-DF2, 7 differences between them of over 0.2 eV (0.61 on average) were 25% off, and 100% had the right sign. So rev-vdW-DF2 missed our pass mark (0.2 eV and 25%, with differences under 50% off and 85% right in sign). Trends between faces are barely tested. No measured case had a halogen, a precursor or a large ligand, or was on Mo or a compound.", "That check is of clean faces. Among spectators only two values were checked, water's binding among O on Ru and CO's barrier to burning among O on Rh (with 0.44 of a layer, against the measured 0.5), and the mean absolute error was 0.18 eV (20% of the mean size) in rev-vdW-DF2, 0.33 (37%) in r²SCAN+rVV10, 0.18 (21%) in optB88-vdW and 0.27 (30%) in RPBE. These are too few for a pass.", "A lower arrangement may exist. A fragment that is no step's reactant has seldom had such a start.", "Of 161 random states and tops on covered faces, a search twice as long from another seed found one lower by over 0.1 eV for 29 (18%), by 1.12 eV at most, and only a higher one for 25. It found one for 1 of the 2 that had none.", "In 14 random cases with no spin in the narrower cells, VASP's r²SCAN+rVV10 gave the saddles' heights over their two ends within 0.008 eV of this program's on average (1.0% of their mean size), and 0.04 eV at worst."], "search": "The learned potential PET-MAD relaxed 69 starts, and then 32 changes to the lowest. Some were set aside, as a spectator broke up (2 starts). Another learned potential relaxed the lowest again. DFT relaxed 4 of the proposed structures.", "reaction": "2 H2O(g) + CH4(g) → HCOO* + 3.5 H2(g)", "its_energy_eV": {"covered": {"rev-vdW-DF2": 1.03, "r²SCAN+rVV10": 1.06, "optB88-vdW": 0.86, "RPBE": 2.26, "range": "1.40 eV, 107% of their mean size (0.20 eV without RPBE)", "signs": "agree"}, "clean": {"rev-vdW-DF2": 1.13, "r²SCAN+rVV10": 1.17, "optB88-vdW": 0.98, "RPBE": 2.0}}, "rise_from_the_clean_face_eV": {"rev-vdW-DF2": -0.1, "r²SCAN+rVV10": -0.11, "optB88-vdW": -0.12, "RPBE": 0.26, "range": "0.38 eV, 258% of their mean size (0.02 eV without RPBE)", "signs": "differ, but only by RPBE's"}, "in_rev-vdW-DF2": {"bonded": "O to 1 Rh (×2)", "bonded_on_the_clean_face": "O to 1 Rh (×2)", "bonds_to_the_slab_Å": {"O1–Rh(s)": [2.1], "O4–Rh(s)": [2.12]}, "own_bonds_Å": {"O1–C2": 1.26, "C2–H3": 1.11, "C2–O4": 1.26}, "bader_charge_e": -0.55, "bader_charges_e": {"O1": -1.1, "C2": 1.59, "H3": 0.06, "O4": -1.11}, "work_function_eV": {"the_layer_alone": 4.37, "with_it": 4.31}, "wavenumbers_cm-1": "117 155 192 289 327 332 751 957 1305 1330 1508 2922", "to_the_nearest_spectators_Å": ["O4–H(l) 2.11", "O1–H(l) 2.17", "O4–H(l) 2.22"], "structure_Å": "O1 0.00 0.00 1.96; C2 0.56 0.98 2.53; H3 0.53 0.98 3.64; O4 1.16 1.95 1.99; Rh(s) -0.09 -0.11 -0.13; Rh(s) 1.28 2.24 -0.11; H(l) 3.18 1.50 2.37; H(l) -1.73 -1.26 2.35; H(l) 0.39 3.75 3.03"}, "notes": ["Some of the clean face's values are from a cell of another width."], "run_times": ["a search for a fragment's layers with the learned potential PET-MAD (226 atoms): 5,466 s on 16 vCPUs (AMD EPYC).", "anneals by molecular dynamics, and relaxations with a learned potential, and not DFT (142 atoms): 129 s on one shared H100.", "relaxations with a learned potential, and not DFT, 2 runs (142 to 146 atoms): 2 s each on one shared H100.", "rev-vdW-DF2 relaxation of a slab in our DFT code, 8 runs (142 to 146 atoms): 173 to 383 s each on 16 vCPUs (AMD EPYC, Intel Xeon).", "a run of our DFT code that needed more memory (142 atoms): 953 s on 16 vCPUs (AMD EPYC).", "rev-vdW-DF2 single point on a slab in our DFT code, with a search for lower electronic states (142 atoms): 484 s on 32 vCPUs (AMD EPYC).", "a search for a fragment's poses with the learned potential PET-MAD (104 atoms): 677 s on 16 vCPUs (AMD EPYC).", "a search for a fragment's poses among spectators with the learned potential PET-MAD (146 atoms): 923 s on 16 vCPUs (Intel Xeon).", "rev-vdW-DF2 single point on a slab in our DFT code, with a search for lower electronic states, 3 runs (142 to 146 atoms): 87 to 1,185 s each on 16 vCPUs (AMD EPYC, Intel Xeon).", "r²SCAN+rVV10 single point on a slab in our DFT code, with a search for lower electronic states, 2 runs (142 to 146 atoms): 516 to 689 s each on 16 vCPUs (AMD EPYC, Intel Xeon).", "optB88-vdW single point on a slab in our DFT code, with a search for lower electronic states, 2 runs (142 to 146 atoms): 153 to 338 s each on 16 vCPUs (AMD EPYC, Intel Xeon).", "RPBE single point on a slab in our DFT code, with a search for lower electronic states, 2 runs (142 to 146 atoms): 132 to 143 s each on 16 vCPUs (AMD EPYC).", "rev-vdW-DF2 force constants of an adsorbate by finite differences in our DFT code (146 atoms): 3,460 s on 16 vCPUs (Intel Xeon)."]}